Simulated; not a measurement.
{"material": "amorphous Zr₅₀N₃₁Al₁₉", "nominal_atomic_percent": {"Al": 19.0, "N": 31.0, "Zr": 50.0}, "how_its_cells_were_made": "The learned potential PET-MAD-S 1.6 cooled 6 melts of about 100 atoms (starting temperature 3400 to 3700 K) at 75 to 82 K/ps, with its pressure corrected to DFT's, to 45% of their starting temperature, and then to 300 K in a few ps. VASP, in r²SCAN at one k-point, without spin, then relaxed each glass's atoms and volume at 0 K. Springs keep nitrogen atoms from pairing while a cell is hot, so a real melt might lose that nitrogen as gas. So fast a quench leaves more disorder than a real glass has, and the composition may really crystallise or unmix.", "cell": "Number 6 of 6. One cell's values scatter about the glass's.", "atoms_in_the_cell": {"Al": 19, "N": 31, "Zr": 50}, "structure": {"method": "A learned potential's quench, relaxed in r²SCAN by VASP.", "cubic_cell_side_angstrom": 11.685, "positions_angstrom": {"Al": [[10.3, 1.78, 4.49], [6.14, 8.7, 4.06], [5.86, 11.11, 2.12], [9.38, 3.06, 10.78], [1.89, 11.14, 5.04], [8.83, 4.2, 4.17], [4.25, 9.96, 5.34], [8.87, 6.26, 2.26], [0.21, 3.68, 5.88], [8.57, 9.62, 8.46], [5.49, 0.69, 9.7], [7.49, 8.8, 1.9], [4.89, 7.72, 6.55], [4.78, 5.29, 5.4], [4.28, 10.97, 0.03], [10.19, 5.53, 6.02], [8.06, 1.16, 0.36], [7.43, 8.85, 6.38], [5.77, 10.19, 8.1]], "N": [[5.22, 6.5, 9.98], [4.0, 1.12, 10.92], [2.48, 1.27, 5.45], [2.32, 4.97, 9.97], [0.08, 9.43, 6.69], [5.71, 3.84, 2.34], [7.72, 1.32, 7.24], [7.95, 8.44, 10.18], [10.45, 0.73, 7.74], [1.46, 6.83, 7.82], [6.48, 0.56, 3.64], [8.33, 4.82, 10.82], [1.64, 4.15, 4.56], [11.66, 7.77, 0.14], [3.24, 3.57, 0.7], [10.86, 6.46, 9.47], [1.46, 6.82, 3.76], [0.25, 4.96, 1.46], [5.15, 1.77, 5.8], [4.54, 3.94, 8.22], [10.42, 7.16, 3.01], [10.24, 9.98, 3.74], [3.84, 6.27, 2.02], [0.94, 9.29, 2.23], [0.44, 1.86, 1.68], [7.62, 4.16, 7.84], [2.19, 0.33, 3.06], [1.78, 9.49, 9.44], [1.31, 1.8, 10.78], [2.9, 7.79, 11.57], [2.42, 1.78, 8.13]], "Zr": [[7.34, 6.84, 11.52], [0.74, 1.19, 6.84], [3.39, 2.9, 9.64], [11.47, 2.06, 9.31], [10.48, 8.87, 1.68], [5.14, 2.43, 0.69], [6.62, 7.6, 8.74], [3.14, 3.2, 6.31], [6.31, 4.58, 9.7], [0.07, 11.39, 2.81], [9.08, 5.36, 8.87], [1.24, 3.82, 11.66], [1.34, 2.24, 3.72], [6.31, 2.9, 4.13], [4.0, 8.73, 9.92], [1.55, 7.11, 1.58], [3.57, 4.23, 2.85], [10.22, 10.77, 5.87], [0.41, 8.63, 4.39], [6.84, 0.06, 5.78], [4.64, 8.27, 1.25], [6.09, 6.03, 2.87], [7.4, 5.72, 6.28], [3.87, 5.64, 11.58], [11.56, 5.37, 3.46], [1.45, 9.68, 0.03], [6.13, 2.72, 7.39], [3.53, 7.45, 3.99], [2.32, 0.06, 9.69], [7.13, 10.19, 11.07], [11.41, 10.49, 8.75], [2.92, 10.11, 2.68], [8.54, 11.46, 3.06], [10.69, 7.75, 7.46], [2.43, 1.24, 0.99], [1.76, 6.02, 5.84], [10.04, 8.38, 10.43], [3.64, 5.87, 8.37], [11.16, 0.55, 11.67], [8.59, 0.6, 9.01], [9.26, 2.73, 6.97], [7.61, 4.04, 1.08], [9.06, 8.16, 4.31], [3.87, 0.4, 7.02], [0.51, 4.88, 8.48], [10.49, 5.67, 11.6], [2.11, 8.97, 7.35], [4.18, 0.93, 3.97], [1.25, 7.29, 9.97], [10.33, 2.9, 1.89]]}}, "density": {"method": "The volume that VASP's r²SCAN gave after the learned potential's quench.", "known_error": "Against 31 measured amorphous metals it was 3% high on average, and its root-mean-square error in a change was 9%.", "g_per_cm3": 5.73}, "resistivity": {"method": "Calculated by the Kubo–Greenwood formula, in r²SCAN without spin, by our plane-wave PAW DFT code, at 500 eV on a shifted 3×3×3 mesh. The formula's delta function is broadened to a half-width of 0.1 eV at 1/e of its height. The conductivity is averaged over the axes. The structure is VASP's relaxed one, with no thermal motion, so the temperature enters only by the Fermi function. Spin–orbit coupling, localisation beyond the cell, and a real sample's impurities, voids and surfaces are left out.", "known_error": "It narrowly missed our bar on 93 measured amorphous metals with under 40% of Mn, Fe and Co. It was about 10% low on average, and the root-mean-square error of the logarithm was 26% (32% among films), against 53% for one constant. By a split made afterwards, the 71 that are based on transition metals give 21% against 28%, with 83% of clearly different pairs in the right order, where our bar is 85%. All ten that measure over 300 µΩ cm came out at 0.4 to 0.7 of that. Only one of the 93 held nitrogen, and none was a boride or phosphide of an early transition metal.", "at_300_k_microohm_cm": 258.0, "at_other_broadenings_microohm_cm": {"0.05 eV": 295.0, "0.2 eV": 249.0, "0.4 eV": 246.0}, "notes_on_the_results": {"cautions": ["The ten checked alloys that were calculated at over 200 µΩ cm came out at 0.5 to 1.4 of their measured values, and mostly too low."]}}, "density_of_states": {"method": "Our sums over the same levels, in r²SCAN without spin, by our plane-wave PAW DFT code, each broadened by exp(−x²/s²) with s = 0.15 eV, and counting both spins.", "known_error": "It wasn't checked against measurements. A measured Sommerfeld coefficient is larger than the bare one, by the electrons' coupling to vibrations and spins.", "at_the_fermi_level_per_ev_and_atom": 0.44}, "run_times": ["r²SCAN ground state and Kubo–Greenwood sums in our DFT code (100 atoms): 146 s on 16 vCPUs (AMD EPYC)."]}